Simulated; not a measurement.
{"formula": "Sc2V4Zn3N3", "space_group": "C2/c", "property": "relaxed structure and formation energy", "method": {"name": "r²SCAN", "program": "dft", "known_error": "On compounds other than oxides and halides in our tests, it missed measured formation enthalpies by 0.06 eV per atom and volumes by 1.6% on average. Its competing phases and elements may have used any of our builds. Put on one zero, their energies agreed within 0.13 meV per atom in nine of ten, but about one magnetic run in fifty ended in another state."}, "notes": ["A learned potential took the relaxation's first steps, and DFT finished it. No distortion of lower symmetry was looked for, except any that an order of spins or orbitals brings, so the crystal may be unstable against one.", "The hull is built from a list of measured and predicted phases of these elements, in the same method. Most of those were relaxed by a learned potential and then loosely by DFT, which in a few left the potential's cell as it was.", "In our tests the cohesive energies of 22 transition metals missed by 0.4 eV per atom on average, and a compound carries its elements' errors in proportion.", "The states at the Fermi level are averaged over about 0.1 eV.", "A label such as V1 counts that element's sites, in the structure's order.", "Our list of phases has no other structure of this formula, so none was compared."], "values": {"formation_energy_eV_per_atom": -1.0, "energy_above_hull_meV_per_atom": 66, "cohesive_energy_eV_per_atom": 4.79, "band_gap_eV": 0.0, "states_at_fermi_level_per_eV_per_atom": 0.52, "unenhanced_sommerfeld_coefficient_mJ_per_K2_per_mol_of_atoms": 1.22, "density_g_per_cm3": 5.9, "volume_Å3_per_atom": 12.47, "magnetic_order": "none", "dimensions_of_bonding": 3, "is_polar": false, "nearest_neighbours_Å": {"V–N": 1.96, "Sc–N": 2.2, "Zn–Zn": 2.6}, "neighbours": {"Sc": "3 N (2 at 2.20 and 1 at 2.27 Å), 8 V at 2.92 to 3.07 Å, 6 Zn at 3.04 to 3.27 Å and 2 Sc at 3.28 and 3.58 Å", "V1 and V2": "3 N at 1.96 to 2.01 Å, 5 V (2 at 2.56 and 3 at 2.97 to 3.02 Å), 3 Zn at 2.71 to 2.73 Å and 4 Sc at 2.92 to 3.07 Å", "Zn1 and Zn2": "4 Zn at 2.60 to 2.61 Å, 4 V at 2.71 to 2.73 Å and 4 Sc at 3.04 to 3.27 Å", "N1": "4 V at 1.96 Å and 2 Sc at 2.27 Å [NV₄Sc₂ octahedron, angles 82 to 98°]", "N2": "4 V (2 at 1.96 and 2 at 2.01 Å) and 2 Sc at 2.20 Å [NV₄Sc₂ octahedron, angles 79 to 99°]"}, "lowest_mixture_of_other_formulas": [{"formula": "V3Zn2N", "space_group": "P4_132", "share_of_atoms": 0.571, "formation_energy_eV_per_atom": -0.646, "structure_is_from": "the Materials Project"}, {"formula": "ScN", "space_group": "Fm-3m", "share_of_atoms": 0.309, "formation_energy_eV_per_atom": -2.18, "structure_is_from": "the Materials Project"}, {"formula": "V2Zn", "space_group": "Fmmm", "share_of_atoms": 0.071, "formation_energy_eV_per_atom": -0.064, "structure_is_from": "Alexandria"}, {"formula": "ScZn3", "space_group": "Pnma", "share_of_atoms": 0.048, "formation_energy_eV_per_atom": -0.359, "structure_is_by_analogy": true}], "energy_above_that_mixture_meV_per_atom": 66}, "structure": {"cell": {"a": 8.988, "b": 5.197, "c": 13.176, "beta": 103.36}, "sites": [["Sc", "8f", 0.0422, 0.0796, 0.8894], ["V", "8f", 0.1082, 0.4132, 0.073], ["V", "8f", 0.2269, 0.4187, 0.4271], ["Zn", "4e", 0, 0.4366, 0.25], ["Zn", "8f", 0.2413, 0.1579, 0.2504], ["N", "4c", 0.25, 0.25, 0], ["N", "8f", 0.0816, 0.2449, 0.5001]], "relaxed_in": "r²SCAN", "before_relaxation": {"source": "a calculated one from the Open Quantum Materials Database", "space_group": "C2/c", "cell": {"a": 9.038, "b": 5.225, "c": 13.211, "beta": 103.45}, "sites": [["Sc", "8f", 0.0424, 0.0801, 0.8899], ["V", "8f", 0.1081, 0.4127, 0.0726], ["V", "8f", 0.2271, 0.4187, 0.4275], ["Zn", "4e", 0, 0.434, 0.25], ["Zn", "8f", 0.2414, 0.1563, 0.2505], ["N", "4c", 0.25, 0.25, 0], ["N", "8f", 0.0818, 0.2454, 0.5001]]}}, "notes_on_the_results": {"notes": ["Through its 3 N, Sc shares edges with 1 Sc and 2 V, and corners with 1 Sc (Sc–N–Sc 180°) and 8 V. Through its 3 N, each V shares edges with 1 Sc and 2 V, and corners with 4 Sc and 5 V (V–N–V 98 to 180°). That count leaves out Zn.", "The formation energy is relative to hcp Sc (ferromagnetic in r²SCAN, unlike the real metal; the moments lower that metal by about 40 meV per Sc atom), bcc V, hcp Zn and N₂ molecules.", "No lower state came from starting with parallel or opposed spins."]}, "run_times": {"relaxation_and_ground_state": ["The learned potential PET-OMat, first guess at the structure, which DFT may not use (24 atoms): 14 s on 4 vCPUs (AMD EPYC).", "r²SCAN single point (24 atoms, 36 k-points, spin-polarised): 81 s on 4 vCPUs (Intel Xeon).", "r²SCAN single point, 11 runs: from 13 s (24 atoms, 120 k-points, light settings) to 2.1 min (48 atoms, 60 k-points, spin-polarised, light settings) on 16 vCPUs (Intel Xeon), summing to 9.2 min.", "r²SCAN relaxation (24 atoms, 147 k-points, 5 steps): 15 s on 16 vCPUs (AMD EPYC).", "r²SCAN single point with band energies (24 atoms, 160 k-points, bands at 203 k-points): 57 s on 16 vCPUs (Intel Xeon).", "Together these used 2.9 vCPU-hours."]}}